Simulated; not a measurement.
{"formula": "Dy2S3", "space_group": "Pnma", "property": "relaxed structure and ground state", "method": {"name": "r²SCAN+D3", "program": "our DFT code", "in_general": "The crystal is relaxed with density functional theory in our DFT code, a plane-wave PAW code, using r²SCAN+D3, with spin. That is r²SCAN, a meta-GGA functional, with the D3(BJ) correction for dispersion forces. DFT starts from a learned potential's guess (PET-MAD or PET-OMat) where that lies near the starting structure, and from the starting structure too where the guess goes far. A few collinear magnetic orders are tried wherever a moment survives, and the relaxation keeps the starting symmetry unless such an order lowers it. All this is at 0 K, for perfectly ordered crystals, without zero-point energy, spin–orbit coupling or a Hubbard U. D3 adds an attraction between pairs of atoms, whose strength goes by their elements and their numbers of neighbours. It is used with Becke–Johnson damping and without its three-body term. D4 has one, but its pair terms differ too, since they depend on charges and have other fitted numbers. In the binding between layers, chains or molecules, that difference outweighed the triples in about half of 38 crystals that we compared. For some elements the pairs' strength can change abruptly with the number of neighbours, which put steps of up to 75 meV per atom in the energies of their measured crystals as we scaled the cells. Such steps turned up with Cr, Mn, Fe, Co, Ni, Ge, Mo, Tc, Ru, Pd, In, Sn, W, Re, Tl and Pb, though seldom with some of them.", "caveats": ["Holding 4f in the core leaves false steps in formation energy. Beyond La's own error against measurement, our sesquioxides in plain r²SCAN are bound too weakly by 0.4 eV for each Pr, 0.25 for Nd and 0.1 for Sm, and too strongly by up to 0.1 for Tb to Er and 0.2 for Tm.", "The steps are smaller in alloys. The energy above competing phases mostly cancels these steps. A frozen 4f shell overstates the lanthanides' contraction. In our r²SCAN tests against measured cells, insulators' volumes were typically 2% too large with Pr or Nd and 1 to 2% too small with Dy to Tm, against 0.5% too large with Y, La or Lu.", "Our PAW files hold the 4f electrons of Dy in the core, as those of a trivalent ion, so its 4f moments and levels are left out unless a method treats that shell by name."]}, "notes": ["Dy is calculated as trivalent, with its 4f electrons held in the core, so their moment and levels are left out. Its PAW file is pslibrary's, regenerated by Quantum ESPRESSO 7.5's atomic code with an added f projector that was set by agreement with VASP.", "Holding 4f in the core leaves false steps in formation energy. Beyond La's own error against measurement, our sesquioxides in plain r²SCAN are bound too weakly by 0.4 eV for each Pr, 0.25 for Nd and 0.1 for Sm, and too strongly by up to 0.1 for Tb to Er and 0.2 for Tm. Gd's and Lu's, with 4f in the valence, are 0.15 and 0.2 too weak on that scale. The steps are smaller in alloys. The energy above competing phases mostly cancels these steps. A frozen 4f shell overstates the lanthanides' contraction. In our r²SCAN tests against measured cells, insulators' volumes were typically 2% too large with Pr or Nd and 1 to 2% too small with Dy to Tm, against 0.5% too large with Y, La or Lu."], "structure": {"cell": {"a": 7.252, "b": 3.859, "c": 15.08}, "sites": [["Dy", "4c", 0.1398, 0.25, 0.2044], ["Dy", "4c", 0.2663, 0.25, 0.9573], ["S", "4c", 0.0092, 0.25, 0.3922], ["S", "4c", 0.1511, 0.25, 0.7816], ["S", "4c", 0.3766, 0.25, 0.5676]], "relaxed_in": "r²SCAN+D3", "starting_structure": "a measured one from the Crystallography Open Database", "before_relaxation": {"space_group": "Pnma", "cell": {"a": 7.284, "b": 3.881, "c": 15.143}, "sites": [["Dy", "4c", 0.1406, 0.25, 0.2043], ["Dy", "4c", 0.2669, 0.25, 0.9571], ["S", "4c", 0.0093, 0.25, 0.3921], ["S", "4c", 0.1499, 0.25, 0.7816], ["S", "4c", 0.3754, 0.25, 0.567]]}}, "values": {"volume_Å3_per_atom": 21.1, "density_g_per_cm3": 6.63, "formation_energy_eV_per_atom": -2.441, "band_gap_eV": 1.0, "least_direct_gap_eV": 1.03, "magnetic_order_without_4f_moments": "none"}, "measured": ["Measured at an unlisted temperature: a = 7.284 Å, b = 3.881 Å and c = 15.143 Å (Meetsma et al., Acta Crystallographica C, 1991; COD 2000171). The relaxed volume is 1.4% smaller. In the measured cell, the relaxed fractional coordinates put every atom within 0.02 Å of its measured place."], "notes_on_the_results": {"notes": ["Relaxed Dy₂S₃: space group Pnma, 20 atoms in the primitive cell, 21.10 Å³ per atom, 6.63 g/cm³", "Neighbours: Dy1 has 8 S at 2.72 to 3.05 Å. Dy2 has 7 S at 2.71 to 2.87 Å. S1 has 5 Dy at 2.71 to 3.05 Å. S2 has 5 Dy (2 at 2.72, 1 at 2.78 and 2 at 2.87 Å). S3 has 5 Dy (2 at 2.75, 2 at 2.83 and 1 at 2.85 Å). The shortest Dy–Dy distance is 3.84 Å.", "Formation energy: −2.441 eV per atom, from hcp Dy (space group P6_3/mmc, with weak ferromagnetic 5d moments in r²SCAN+D3) and orthorhombic S₈ (space group Fddd).", "Magnetism: no moments survive from a start with parallel spins. Dy's 4f moment is left out, since its 4f electrons are held in the core.", "Band gap (r²SCAN+D3): 1.00 eV, indirect, from a point near k = (0.4, 0, 0) to Γ. The least direct gap is 1.03 eV, at Γ. Here k is in the reciprocal axes of the conventional cell."]}, "run_times": {"this_calculation": ["The learned potential PET-OMat, first guess at the structure, which DFT may not use (20 atoms): 9 s on 4 vCPUs (Intel Xeon).", "Our DFT code, r²SCAN+D3 single point, 2 runs (20 atoms): 37 s (96 k-points) and 38 s (24 k-points, spin-polarised) on 4 vCPUs (Intel Xeon).", "Our DFT code, r²SCAN+D3 relaxation (20 atoms, 24 k-points, 5 steps): 7 s on 16 vCPUs (AMD EPYC).", "Our DFT code, r²SCAN+D3 single point with band energies, 2 runs (20 atoms, 24 k-points): 5 s (bands at 23 k-points) and 9 s (bands at 57 k-points) on 16 vCPUs (AMD EPYC).", "Our DFT code, r²SCAN+D3 single point with band energies (20 atoms, 24 k-points, bands at 7 k-points): 22 s on 4 vCPUs (Intel Xeon).", "s-dftd3, D3 dispersion energies at several volumes (20 atoms): 1 s on 4 vCPUs (AMD EPYC).", "Together these used 13 vCPU-minutes."]}}